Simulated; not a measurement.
{"formula": "Ru2NbAl", "space_group": "P4/mmm", "property": "optical response and colour of a metal", "method": {"name": "r²SCAN", "program": "dft", "known_error": "In our tests on 21 metals, its reflectance near 633 nm missed the measured one by 4 percentage points in the median, but by 19 to 28 in copper, TiN and AuAl₂, and in an earlier test by 38 in VN."}, "notes": ["The spectrum is that of independent particles, without local fields or spin–orbit coupling. The free electrons' damping isn't calculated, but taken as 0.1 eV. The transitions between bands are smeared by 0.1 eV, and their lifetimes, which would smooth peaks and dips, are left out.", "A reflectance is a flat surface's at normal incidence, and the colour is that of its mirror reflection in daylight. They and ε are means over polarisations. The film is free-standing and has that mean ε, and the sunlight is AM1.5G. The sphere is far smaller than the wavelength, and a value for a range is a mean over photon energy.", "The lowest plasmon is taken as the first energy at which ε₁ rises through zero with an ε₂ under 2, or under 5 if that zero is sharp. The strongest peak of energy loss can lie far higher. Over 8 eV ε₁ often grazes zero, so the plasmon can be many eV wide, and another zero could have counted. Its energy hasn't been tested against measurement."], "structure": {"cell": {"a": 3.099, "c": 6.073}, "sites": [["Ru", "2g", 0, 0, 0.2551], ["Nb", "1c", 0.5, 0.5, 0], ["Al", "1d", 0.5, 0.5, 0.5]], "relaxed_in": "r²SCAN", "starting_structure": "a calculated one from the Open Quantum Materials Database"}, "values": {"unscreened_plasma_energy_of_free_electrons_eV": 3.85, "least_unscreened_plasma_energy_over_polarisations_eV": 2.65, "polarisation_of_plasmon_and_onset": "across c", "lowest_plasmon_eV": 23.55, "interband_onset_eV": null, "reflectance_percent": {"450 nm": 54, "550 nm": 56, "633 nm": 55, "650 nm": 55}, "permittivity_at_633_nm": {"ε1": 21, "ε2": 29}, "interband_ε2": {"0.5 eV": 13, "0.75 eV": 13, "1 eV": 13, "1.25 eV": 15, "1.5 eV": 24, "2 eV": 29, "3 eV": 25, "5 eV": 15}, "colour_CIELAB": {"L*": 80, "a*": -1, "b*": 2, "C*": 2}, "sunlight_absorbed_by_an_opaque_piece_percent": 47, "daylight_through_a_10_nm_film_percent": 13, "width_of_hyperbolic_range_eV": 0.0, "absorption_of_a_small_sphere_in_water_um2_per_um3": {"400 to 700 nm": 7.4, "700 to 1350 nm": 2.6}, "mean_interband_ε2_from_800_to_2500_nm": 16}, "ground_state": {"method": "r²SCAN", "program": "dft", "energy_above_hull_meV_per_atom": 94, "magnetic_order": "none"}, "notes_on_the_results": {"notes": ["The free electrons' plasma energy is 3.85 eV (4.3 across c and 2.6 along c). The plasmon is given for light polarised across c, where the crystal conducts best. That polarisation's ε₁ first rises through zero at 0.78 eV, but with an ε₂ of 20 that is too damped to count as a plasmon. The lowest zero that is sharp, or has little loss, is the plasmon at 23.55 eV.", "Up to 8 eV, the mean ε₂ of the transitions between bands has a local peak of 31 at 2.2 eV. For light polarised across c, the ε₂ of the transitions between bands is already over 1 at 0.3 eV, the lowest energy that is looked at, so no onset is given. A clear window, in which it stays under 1 just above the plasmon, is looked for only where the plasmon lies under 5 eV.", "The absorption of a small sphere of it in water has no strong, clear peak between 0.5 and 5 eV, but rises to 36 μm² per μm³ by 5 eV. The sphere's plasmon needs ε₁ near −3.5 and a small ε₂.", "From 3.41 eV to 4.17 eV, ε₁ is negative for one polarisation and positive for another, and that is the widest of several such stretches. But to count as hyperbolic it has to be larger in size than ε₂ in both, and no such range is 0.05 eV wide. Within that stretch it comes nearest at 3.64 eV, where ε is −2.4 + 21i across c and 8.0 + 23i along c.", "The remaining notes are on the crystal's structure and ground state.", "The crystal lies 94 meV per atom above another structure of this formula, a measured one (COD 1523383) in space group Fm-3m."]}, "run_times": {"this_property": ["r²SCAN single point with independent-particle optics (4 atoms, 980 k-points, 245-point k-mesh for the optics, 59 bands, k·p interpolation between the k-points): 62 s on 4 vCPUs (Intel Xeon)."]}}